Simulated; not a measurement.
{"material": "amorphous Si₅₆B₂₃P₁₆Ge₅ oxide", "family": "silicate glasses and oxynitrides", "design": {"base": "Si", "second": "B", "second_percent": 23, "third": "P", "third_percent": 16, "fourth": "Ge", "fourth_percent": 5, "nitrogen": 0}, "nominal_atomic_percent": {"B": 7.76, "Ge": 1.69, "O": 66.27, "P": 5.4, "Si": 18.89}, "method": "One cell of this glass, which learned potentials quenched from the melt and DFT then relaxed. One cell's values scatter about the glass's. Springs kept the hot anions from pairing. So fast a quench leaves more disorder than a real glass has, and the composition may really crystallise or unmix. VASP then calculated the cells in r²SCAN+rVV10 at one k-point, without spin. A cell counts as relaxed if no force is over 0.15 eV/Å. A learned potential proposes how the ions follow a strain or a field, and directions in which it slides are pinned. That can leave one cell's modulus a fifth too high. The moduli are Voigt's averages, an upper bound. Neighbours are counted within 1.32 times the cation's usual distance to its three nearest anions, and their means are over the cations. The mean bond length averages each kind of bond's median. The formation energy is from the elements' crystals and molecules, whose runs had their own cutoff and k-meshes, with no correction. The electrons' responses are plain r²SCAN's. The spectrum is of independent electrons on a finer mesh, with the empty bands raised by HSE06's shift. Tauc's line is fitted where α is 30,000 to 200,000 per cm, and no gap is given where it ends well below the cells' lowest transitions. The index is at 633 nm, from ε∞ in a finite field, with that spectrum's dispersion.", "check_against_measurements": {"summary": "Against measurements on dense films and bulk glasses of oxides and oxynitrides, this method's mean error, and its root-mean-square error in a change, were: density 1% low and 5% (45 cases); Young's modulus 18% low and 21% (29 cases); index 1% high and 3% (34 cases); dielectric constant κ 3% low and 37% (76 cases); Tauc gap 13% low and 23% (31 cases, and 1 with no value). Over amorphous materials of all sorts, they were 1% high and 2% for 50 bond lengths, and 1% high and 13% for 53 coordination numbers. No formation energy or thermal conductivity was compared.", "properties": {"density": {"bar": "met", "least_change_taken_as_resolved": "12%"}, "Young's modulus": {"bar": "missed, with an error in a change of 21% (23% among films), against a bar of 11% and 64% for predicting no change", "least_change_taken_as_resolved": "26%"}, "refractive index": {"bar": "missed, with an error in a change of 4.1% among films, against a bar of 3.5% and 19% for predicting no change", "least_change_taken_as_resolved": "7%"}, "dielectric constant κ": {"bar": "missed, with an error in a change of 37% (45% among films), against a bar of 15% and 90% for predicting no change", "least_change_taken_as_resolved": "45%"}, "Tauc gap": {"bar": "missed, with an error in a change of 23%, against a bar of 9% and 39% for predicting no change", "least_change_taken_as_resolved": "26%"}, "mean bond length": {"bar": "missed, with an error in a change of 2.7% among films, against a bar of 2% and 22% for predicting no change", "least_change_taken_as_resolved": "4%"}, "mean coordination number": {"bar": "missed, with an error in a change of 13% (15% among films), against a bar of 10% and 69% for predicting no change", "least_change_taken_as_resolved": "17%"}}}, "atoms_in_the_cell": {"B": 8, "Ge": 2, "O": 69, "P": 6, "Si": 19}, "density_g_per_cm3": 2.355, "youngs_modulus_gpa": 47.907, "mean_coordination": 3.886, "mean_bond_length_angstrom": 1.57, "formation_energy_ev_per_atom": -2.687, "bulk_modulus_gpa": 22.292, "shear_modulus_gpa": 20.978, "failures": [], "structure_from_the_learned_potential": {"cubic_cell_side_angstrom": 11.287, "positions_angstrom": {"B": [[5.861, 3.311, 7.934], [6.291, 8.16, 8.52], [0.694, 0.965, 9.703], [2.289, 2.61, 10.913], [4.586, 7.666, 0.394], [7.411, 2.212, 9.526], [9.515, 2.332, 4.417], [11.089, 5.353, 7.77]], "Ge": [[7.243, 2.52, 5.753], [5.003, 5.33, 1.731]], "O": [[9.334, 9.665, 2.166], [8.502, 9.951, 10.922], [4.189, 8.554, 6.521], [6.745, 3.65, 6.938], [3.052, 6.944, 4.041], [5.665, 9.353, 8.477], [3.251, 10.216, 9.296], [11.044, 10.351, 5.154], [4.437, 8.177, 10.368], [10.545, 4.111, 7.947], [5.364, 3.668, 1.353], [7.964, 11.192, 4.345], [8.721, 10.122, 6.509], [10.778, 6.358, 8.622], [2.537, 4.677, 5.197], [6.9, 5.66, 1.132], [11.075, 1.768, 9.03], [5.06, 1.266, 0.75], [3.326, 6.294, 7.2], [10.476, 7.294, 2.481], [1.223, 8.466, 8.826], [1.008, 5.528, 3.21], [3.705, 8.437, 1.339], [3.508, 4.737, 2.688], [10.377, 1.616, 5.186], [1.323, 3.873, 10.835], [1.51, 7.21, 1.17], [6.213, 2.704, 9.09], [0.659, 5.682, 6.73], [3.591, 10.74, 6.159], [0.277, 0.74, 3.052], [1.525, 1.413, 10.652], [3.291, 2.857, 9.927], [8.654, 3.184, 5.062], [1.758, 9.356, 11.281], [2.132, 4.007, 7.796], [4.343, 6.281, 0.442], [7.376, 1.326, 10.544], [5.494, 6.445, 3.036], [11.25, 2.808, 1.346], [5.064, 0.007, 4.26], [9.373, 8.428, 4.561], [9.823, 0.608, 0.991], [7.883, 7.543, 2.55], [7.251, 11.254, 1.397], [4.559, 3.539, 7.694], [5.185, 6.545, 5.519], [6.07, 8.039, 0.849], [6.329, 10.003, 6.006], [2.806, 1.492, 7.707], [10.623, 8.43, 6.941], [9.46, 2.28, 3.061], [8.566, 2.606, 8.904], [1.562, 0.926, 5.392], [7.316, 0.931, 6.562], [5.687, 7.034, 7.894], [10.011, 8.531, 9.555], [2.803, 2.609, 0.94], [1.657, 9.367, 2.525], [5.597, 10.594, 10.645], [4.842, 8.854, 4.145], [7.496, 8.0, 9.114], [0.693, 10.92, 9.368], [4.088, 1.959, 3.021], [11.032, 5.276, 0.943], [6.132, 2.338, 4.368], [10.122, 3.731, 10.586], [8.423, 7.39, 0.152], [3.978, 1.918, 5.465]], "P": [[4.573, 7.129, 6.806], [2.175, 8.667, 1.352], [4.837, 1.499, 4.248], [7.246, 7.12, 1.177], [0.013, 3.917, 0.281], [7.585, 10.883, 5.731]], "Si": [[2.541, 5.423, 3.741], [9.977, 9.319, 5.77], [10.103, 3.034, 9.072], [4.774, 9.898, 5.4], [9.296, 8.268, 2.955], [8.57, 8.501, 10.229], [4.69, 9.633, 9.753], [4.293, 2.472, 1.452], [2.189, 5.16, 6.688], [11.019, 7.961, 8.444], [6.305, 0.483, 0.176], [3.206, 2.938, 8.358], [2.919, 0.895, 6.224], [10.534, 1.537, 2.096], [0.193, 0.533, 4.664], [8.728, 10.684, 1.072], [1.753, 9.742, 9.702], [4.637, 7.265, 4.082], [0.392, 6.38, 1.992]]}}, "structure_relaxed_by_dft": {"cubic_cell_side_angstrom": 11.316, "positions_angstrom": {"B": [[5.89, 3.296, 7.966], [6.291, 8.202, 8.537], [0.701, 0.97, 9.735], [2.301, 2.608, 10.952], [4.597, 7.691, 0.389], [7.449, 2.195, 9.562], [9.541, 2.32, 4.429], [11.126, 5.365, 7.788]], "Ge": [[7.267, 2.506, 5.782], [5.014, 5.356, 1.732]], "O": [[9.365, 9.687, 2.172], [8.533, 9.974, 10.955], [4.188, 8.588, 6.532], [6.775, 3.638, 6.968], [3.051, 6.973, 4.046], [5.661, 9.398, 8.491], [3.248, 10.243, 9.333], [11.062, 10.368, 5.154], [4.469, 8.212, 10.391], [10.581, 4.123, 7.977], [5.375, 3.69, 1.367], [7.988, 11.249, 4.37], [8.735, 10.139, 6.51], [10.819, 6.379, 8.636], [2.553, 4.701, 5.203], [6.91, 5.691, 1.143], [11.131, 1.782, 9.047], [5.104, 1.276, 0.783], [3.346, 6.316, 7.205], [10.492, 7.306, 2.466], [1.212, 8.494, 8.848], [1.009, 5.551, 3.218], [3.698, 8.451, 1.33], [3.508, 4.771, 2.68], [10.414, 1.607, 5.196], [1.338, 3.878, 10.886], [1.508, 7.224, 1.172], [6.249, 2.688, 9.123], [0.673, 5.694, 6.75], [3.623, 10.785, 6.193], [0.283, 0.738, 3.057], [1.523, 1.417, 10.696], [3.288, 2.857, 9.951], [8.674, 3.163, 5.082], [1.75, 9.358, 11.308], [2.16, 4.028, 7.81], [4.359, 6.301, 0.429], [7.408, 1.314, 10.588], [5.493, 6.483, 3.039], [11.275, 2.81, 1.345], [5.071, 0.026, 4.282], [9.393, 8.442, 4.563], [9.849, 0.607, 0.999], [7.896, 7.575, 2.541], [7.273, 11.257, 1.407], [4.585, 3.523, 7.73], [5.192, 6.593, 5.523], [6.08, 8.066, 0.854], [6.354, 10.014, 5.998], [2.805, 1.506, 7.723], [10.64, 8.453, 6.953], [9.496, 2.278, 3.07], [8.61, 2.585, 8.942], [1.571, 0.895, 5.403], [7.312, 0.91, 6.591], [5.684, 7.078, 7.903], [10.019, 8.544, 9.565], [2.829, 2.603, 0.944], [1.661, 9.378, 2.519], [5.6, 10.64, 10.672], [4.835, 8.897, 4.15], [7.491, 8.047, 9.143], [0.696, 10.95, 9.407], [4.117, 1.98, 3.039], [11.072, 5.276, 0.947], [6.139, 2.346, 4.405], [10.172, 3.733, 10.612], [8.422, 7.419, 0.146], [3.968, 1.928, 5.476]], "P": [[4.577, 7.166, 6.812], [2.172, 8.676, 1.348], [4.845, 1.517, 4.272], [7.255, 7.15, 1.176], [0.022, 3.919, 0.287], [7.602, 10.909, 5.745]], "Si": [[2.545, 5.448, 3.747], [9.996, 9.337, 5.775], [10.142, 3.038, 9.093], [4.786, 9.936, 5.411], [9.317, 8.284, 2.955], [8.581, 8.527, 10.25], [4.7, 9.676, 9.778], [4.318, 2.481, 1.467], [2.205, 5.18, 6.698], [11.039, 7.985, 8.457], [6.331, 0.479, 0.19], [3.216, 2.948, 8.38], [2.921, 0.898, 6.245], [10.566, 1.538, 2.1], [0.196, 0.521, 4.672], [8.757, 10.707, 1.078], [1.75, 9.762, 9.733], [4.636, 7.305, 4.082], [0.388, 6.391, 1.994]]}}, "run_times": ["melt and quench on the learned potential PET-MAD-S 1.6 (with VASP's single points, to correct its pressure), 6 runs (98 to 104 atoms): 10,829 to 18,077 s each on 4 vCPUs (AMD EPYC).", "r²SCAN+rVV10 relaxation in VASP, 6 runs (98 to 104 atoms): 428 to 3,173 s each on 16 vCPUs (AMD EPYC, Intel Xeon).", "r²SCAN response to a field in VASP, 4 runs (98 to 103 atoms): 1,291 to 1,854 s each on 16 vCPUs (AMD EPYC, Intel Xeon).", "r²SCAN response to a field in VASP (again, by damped steps, as the Born charges had missed their sum rule), 3 runs (98 to 103 atoms): 1,855 to 3,766 s each on 16 vCPUs (AMD EPYC, Intel Xeon).", "r²SCAN+rVV10 force constants in VASP, 4 runs (98 to 103 atoms): 1,268 to 1,787 s each on 16 vCPUs (AMD EPYC, Intel Xeon).", "r²SCAN+rVV10 elastic constants in VASP, 6 runs (98 to 104 atoms): 1,467 to 2,840 s each on 16 vCPUs (AMD EPYC, Intel Xeon).", "HSE06 levels in VASP, 4 runs (98 to 103 atoms): 116 to 231 s each on 16 vCPUs (AMD EPYC, Intel Xeon).", "r²SCAN optical spectrum in VASP, 4 runs (98 to 103 atoms): 625 to 752 s each on 16 vCPUs (AMD EPYC, Intel Xeon)."]}